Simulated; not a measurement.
{"formula": "Al2O3", "space_group": "Pbca", "property": "spin–orbit splittings at the band edges", "method": {"name": "r²SCAN with spin–orbit coupling", "program": "dft", "known_error": "In our tests on 11 semiconductors with no atom heavier than tellurium, r²SCAN's split-off energies were typically 5% under the measured ones (in Carrier and Wei, arXiv:cond-mat/0403409), while its gaps are usually too narrow, and its spin splittings have had only one test against measurement (Sakano et al., arXiv:1205.3005)."}, "notes": ["The bands, and so the gap, were made self-consistent with spin–orbit coupling, with no atom moved.", "The crystal has an inversion, which with time reversal keeps every level twofold, so no band's spins are split.", "The remaining notes are on the crystal's structure and ground state.", "The gap in r²SCAN is typically 20 to 30% too narrow, by our tests."], "structure": {"cell": {"a": 4.782, "b": 5.042, "c": 13.955}, "sites": [["Al", "8c", 0.0003, 0.1834, 0.0731], ["Al", "8c", 0.0024, 0.2455, 0.3216], ["O", "8c", 0.1433, 0.1165, 0.2033], ["O", "8c", 0.1532, 0.6649, 0.5498], ["O", "8c", 0.1976, 0.5385, 0.8766]], "relaxed_in": "r²SCAN", "starting_structure": "a calculated one from the Materials Project"}, "values": {"r²SCAN_gap_without_the_coupling_eV": 6.71, "r²SCAN_gap_with_the_coupling_eV": 6.7, "valence_top_at": "Γ", "conduction_bottom_at": "Γ", "valence_spin_splitting_meV": 0, "valence_spin_splitting_coefficient_α_eV_Å": 0, "conduction_spin_splitting_meV": 0, "conduction_spin_splitting_coefficient_α_eV_Å": 0}, "measured": ["Measured on Al2O3 (phase not stated): band gap 8.7 eV.", "Measured on Al2O3 (R-3c): band gap 8.8 eV."], "ground_state": {"method": "r²SCAN", "program": "dft", "energy_above_hull_meV_per_atom": 52, "magnetic_order": "none"}, "notes_on_the_results": {"notes": ["Without the coupling, neither edge is a threefold level that lies clear of the other bands, so no split-off energy is given.", "The remaining notes are on the crystal's structure and ground state.", "The crystal lies 52 meV per atom above another structure of this formula, a measured one (COD 2300448) in space group R-3c."]}, "run_times": {"this_property": ["r²SCAN+SOC single point with band energies (40 atoms, 32 k-points, with a search for the band edges over many further k-points): 27 s on 16 vCPUs (Intel Xeon)."]}}